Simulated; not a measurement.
{"material": "GaN with Ca on 33.3% of the cation sites and Nb on 16.7% of the cation sites, stress-free", "wanted": "its permittivity, stiffness and piezoelectric constants", "series": ["GaN with 16 X on cation sites and 8 Nb on cation sites, in a cell of 48 formula units, stress-free: the element X changes", "GaN with 2n Ca on cation sites and n Nb on cation sites, in a cell of 48 formula units, stress-free: the number n changes", "GaN with 16 Ca on cation sites and 8 X on cation sites, in a cell of 48 formula units, stress-free: the element X changes"], "method": "Plane-wave PAW DFT in our DFT code, at 0 K, in a neutral periodic cell of 48 formula units, Ga24Ca16Nb8N48, with a smooth cutoff centred at 570 eV (510 in HSE06). Structures were searched with the learned potential PET-MAD, and relaxed on the forces of r²SCAN+rVV10. The cations are in one fixed quasi-random arrangement. The cell's a and c are relaxed, and it keeps its hexagonal shape. Values in r²SCAN, PBEsol, LDA and HSE06 are each relaxed again in that functional, on its own lattice. Gaps are between the last filled and the first empty level on four k-points that include Γ, after a search for lower electronic states. Optical permittivities and Born charges are by perturbation theory, on k-points that our DFT code refines. The ions' harmonic response, the stiffness and the Berry phases are by finite differences on a shifted 2×2×2 k-mesh, and in HSE06 on those four points.", "definitions": "Permittivities are relative and at fixed strain, stiffnesses are at fixed field, and piezoelectric constants are the proper ones. All are those of one domain, with no part from moving walls, hopping defects or a change of phase. Axis 3 is c, from a cation to the anion that it bonds along c, and the tensors are averaged about it. d33f = e33/C33 and e31f = e31 − e33·C13/C33 are a clamped film's, kt² = e33²/(e33² + ε₀·ε33·C33), and the sound speed is the longitudinal one at open circuit. The effective polar frequency is that at which one vibration with all the Born charges' strength would give the ions' part of the permittivity. The shifts are means along axis 3, for a field or a strain along it, and linearity is tested only there. Coordinations are Hoppe's effective ones.", "known_errors": ["Mean errors of r²SCAN+rVV10 against measurements at room temperature, with marks that were set beforehand: undoped wurtzites' stiffness, 5% on 15 values (mark 10%); undoped wurtzites' piezoelectric constants, 17% on 6 values (mark 20%); undoped wurtzites' static permittivity, 8% on 5 values (mark 15%); d33 in wurtzite alloys other than AlScN, 57% on 4 values (mark 30%), which misses; their gain in d33, 37% on 6 changes with doping (mark 50%); wurtzites' optical permittivity, 12% on 11 values (mark 10%) and 37% on 5 changes with doping (mark 50%), which misses.", "For GaN alone, the sizes were off by these amounts: static permittivity +0 to +1% (2 values); stiffness −2 to +5% (5 values); optical permittivity +1% (1 value).", "Most alloys' measured values are films' or resonators', and laboratories differ by up to about half, so that error may not all be the method's. Strained films, GaN's piezoelectric constants and hosts other than AlN, GaN and ZnO weren't checked against measurements.", "Against denser k-meshes, in three alloys, the semilocal permittivities, stiffnesses and e33 moved by 0.2% at most, and the shears' e by under 2%.", "In 8 polar cells VASP, along our DFT code's patterns of shifts, differed on average by 12.6% in the ions' part of ε33, 1.2% in e33 and 0.3% in C33.", "In 12 nitride alloys, the standard deviation between two or three quasi-random arrangements was 0 to 8% in e33, 1 to 12% in d33f and 0 to 5% in ε33."], "doubts": ["Some of these results are doubtful; see the notes after them."], "phases": {"wurtzite": {"static_permittivity_33": {"r²SCAN+rVV10": 15.24, "r²SCAN": 17.36, "PBEsol": 16.3, "LDA": 15.97, "HSE06": 16.03}, "static_permittivity_11": {"r²SCAN+rVV10": 14.09, "r²SCAN": 13.55, "PBEsol": 14.13, "LDA": 14.59, "HSE06": 12.97}, "optical_permittivity_33": {"r²SCAN+rVV10": 6.17, "r²SCAN": 6.03, "PBEsol": 6.79, "LDA": 6.93, "HSE06": 5.41}, "optical_permittivity_11": {"r²SCAN+rVV10": 6.11, "r²SCAN": 6.02, "PBEsol": 6.71, "LDA": 6.74, "HSE06": 5.48}, "e33_C_per_m2": {"r²SCAN+rVV10": 1.24, "r²SCAN": 0.51, "PBEsol": 1.11, "LDA": 1.88, "HSE06": 0.11}, "e31_C_per_m2": {"r²SCAN+rVV10": -0.26, "r²SCAN": -0.35, "PBEsol": -0.39, "LDA": -0.42, "HSE06": -0.28}, "e15_C_per_m2": {"r²SCAN+rVV10": -0.29, "r²SCAN": -0.18, "PBEsol": -0.27, "LDA": -0.4, "HSE06": -0.16}, "d33_pm_per_V": {"r²SCAN+rVV10": 24.5, "r²SCAN": 12.4, "PBEsol": 21.8, "LDA": 30.0, "HSE06": 5.1}, "d31_pm_per_V": {"r²SCAN+rVV10": -8.8, "r²SCAN": -5.4, "PBEsol": -7.9, "LDA": -10.8, "HSE06": -2.8}, "d15_pm_per_V": {"r²SCAN+rVV10": -6.9, "r²SCAN": -4.3, "PBEsol": -6.4, "LDA": -7.7, "HSE06": -3.8}, "d33f_pm_per_V": {"r²SCAN+rVV10": 12.82, "r²SCAN": 5.17, "PBEsol": 10.86, "LDA": 14.56, "HSE06": 1.11}, "e31f_C_per_m2": {"r²SCAN+rVV10": -1.07, "r²SCAN": -0.7, "PBEsol": -1.15, "LDA": -1.77, "HSE06": -0.36}, "thickness_coupling_kt2_percent": {"r²SCAN+rVV10": 10.6, "r²SCAN": 1.7, "PBEsol": 7.7, "LDA": 16.2, "HSE06": 0.1}, "C33_GPa": {"r²SCAN+rVV10": 97, "r²SCAN": 99, "PBEsol": 102, "LDA": 129, "HSE06": 98}, "C11_GPa": {"r²SCAN+rVV10": 135, "r²SCAN": 146, "PBEsol": 156, "LDA": 190, "HSE06": 154}, "C12_GPa": {"r²SCAN+rVV10": 70, "r²SCAN": 76, "PBEsol": 86, "LDA": 107, "HSE06": 76}, "C13_GPa": {"r²SCAN+rVV10": 64, "r²SCAN": 67, "PBEsol": 70, "LDA": 93, "HSE06": 71}, "C44_GPa": {"r²SCAN+rVV10": 43, "r²SCAN": 43, "PBEsol": 42, "LDA": 52, "HSE06": 43}, "sound_speed_along_c_km_per_s": {"r²SCAN+rVV10": 4.82, "r²SCAN": 4.69, "PBEsol": 4.87, "LDA": 5.6, "HSE06": 4.63}, "gap_eV": {"r²SCAN+rVV10": 1.33, "r²SCAN": 1.32, "PBEsol": 1.03, "LDA": 1.34, "HSE06": 2.1}, "lattice_constants_A": {"r²SCAN+rVV10": [3.466, 5.309], "r²SCAN": [3.476, 5.353], "PBEsol": [3.461, 5.326], "LDA": [3.415, 5.215], "HSE06": [3.468, 5.404]}, "what_explains_them_in_r²SCAN+rVV10": {"c_over_a": 1.532, "mean_u": 0.3902, "least_and_most_buckling_of_a_column_A": [0.2, 0.89], "volume_per_cation_site_A3": 27.62, "density_g_per_cm3": 4.672, "by_element": {"Ga": {"coordination": 3.6, "bond_A": 1.953, "bader_charge_e": 1.6, "born_charge_11_33_e": [2.81, 2.77], "shift_against_N_pm_per_MV_per_cm": 0.48, "shift_against_N_pm_per_percent_of_strain": 0.43}, "Nb": {"coordination": 3.9, "bond_A": 1.958, "bader_charge_e": 2.32, "born_charge_11_33_e": [4.17, 4.04], "shift_against_N_pm_per_MV_per_cm": 0.35, "shift_against_N_pm_per_percent_of_strain": 1.08}, "Ca": {"coordination": 3.9, "bond_A": 2.299, "bader_charge_e": 1.45, "born_charge_11_33_e": [2.17, 2.33], "shift_against_N_pm_per_MV_per_cm": 0.56, "shift_against_N_pm_per_percent_of_strain": 2.4}, "N": {"coordination": 3.1, "bond_A": 1.993, "bader_charge_e": -1.67, "born_charge_11_33_e": [-2.82, -2.84]}}, "largest_shear_stress_that_the_held_shape_leaves_GPa": 1.0, "effective_polar_frequency_11_33_per_cm": [413, 385], "ions'_part_of_the_permittivity_33": {"linear": 9.07, "between fields of ±1 MV/cm": 9.09}, "with_the_ions_clamped": {"e33_C_per_m2": -0.67, "C33_GPa": 307}, "ions'_part_of_e33_C_per_m2": {"linear": 1.91, "between strains of ±0.5%": 1.9}}}}, "changes": {"from": "GaN, stress-free", "the wurtzite phase's static permittivity along c": {"r²SCAN+rVV10": 4.7, "r²SCAN": 6.73, "PBEsol": 5.11, "LDA": 5.27, "HSE06": 5.75, "methods_agree_on_the_sign": "yes"}, "the wurtzite phase's e33, in C/m²": {"r²SCAN+rVV10": 0.45, "r²SCAN": -0.22, "PBEsol": 0.36, "LDA": 1.07, "HSE06": -0.66, "methods_agree_on_the_sign": "no"}, "the wurtzite phase's d33 with its plane clamped, in pm/V": {"r²SCAN+rVV10": 10.86, "r²SCAN": 3.35, "PBEsol": 8.9, "LDA": 12.58, "HSE06": -0.81, "methods_agree_on_the_sign": "no"}, "the wurtzite phase's thickness coupling kt², in %": {"r²SCAN+rVV10": 9.0, "r²SCAN": 0.3, "PBEsol": 6.2, "LDA": 14.5, "HSE06": -1.5, "methods_agree_on_the_sign": "no"}, "the wurtzite phase's C33, in GPa": {"r²SCAN+rVV10": -307, "r²SCAN": -300, "PBEsol": -280, "LDA": -280, "HSE06": -303, "methods_agree_on_the_sign": "yes"}}, "r²SCAN+rVV10_structure_of_the_wurtzite_phase": {"cell_A": [[10.398, 0.0, 0.0], [0.0, 12.007, 0.0], [0.0, 0.0, 10.618]], "fractional_positions": {"Ga": "0.9866 0.0086 0.9837; 0.1514 0.2410 0.9922; 0.9945 0.0024 0.5043; 0.1596 0.2581 0.4988; 0.9956 0.1709 0.7509; 0.1472 0.4111 0.7679; 0.0002 0.6675 0.2706; 0.9894 0.4664 0.5156; 0.9545 0.6364 0.7328; 0.3438 0.1725 0.2661; 0.5128 0.4261 0.2677; 0.5046 0.2593 0.5030; 0.5128 0.9257 0.2782; 0.5059 0.9648 0.7596; 0.8279 0.2405 0.9838; 0.6719 0.0048 0.5080; 0.8340 0.2506 0.5069; 0.6730 0.1681 0.7531; 0.8253 0.3980 0.7578; 0.6666 0.4908 0.9889; 0.8306 0.9198 0.2730; 0.6889 0.4827 0.5060; 0.8363 0.7413 0.4973; 0.6803 0.6335 0.7546", "Nb": "0.9961 0.1588 0.2493; 0.1630 0.7609 0.4901; 0.1698 0.9315 0.7507; 0.3242 0.1811 0.7383; 0.3430 0.6744 0.2682; 0.3175 0.6584 0.7569; 0.6674 0.1664 0.2603; 0.6764 0.6695 0.2539", "Ca": "0.1546 0.4172 0.2257; 0.9835 0.5090 0.9695; 0.1545 0.7568 0.0054; 0.1679 0.9298 0.2379; 0.3445 0.0139 0.0051; 0.5045 0.2592 0.9931; 0.3412 0.0100 0.4807; 0.4959 0.4357 0.7388; 0.3247 0.4984 0.0056; 0.5214 0.7336 0.9621; 0.3198 0.4871 0.4887; 0.5277 0.7445 0.5242; 0.6774 0.9924 0.0053; 0.8329 0.4224 0.2303; 0.8645 0.7412 0.0027; 0.8337 0.9070 0.7364", "N": "0.9719 0.0100 0.1964; 0.1646 0.2093 0.1819; 0.9964 0.1593 0.4379; 0.1305 0.4014 0.4375; 0.0245 0.0180 0.6854; 0.1531 0.2521 0.6865; 0.9936 0.1658 0.9377; 0.1510 0.3904 0.9494; 0.9913 0.5403 0.1787; 0.1768 0.7386 0.2344; 0.0035 0.6708 0.4599; 0.1412 0.9142 0.4506; 0.9852 0.4762 0.6994; 0.1977 0.7816 0.6721; 0.0291 0.6773 0.8768; 0.1539 0.9423 0.9283; 0.3652 0.0151 0.2317; 0.5116 0.2549 0.2202; 0.3318 0.2048 0.4461; 0.5300 0.4119 0.4503; 0.3291 0.0173 0.7054; 0.4965 0.2359 0.6884; 0.3110 0.1859 0.9118; 0.5084 0.4341 0.9482; 0.3545 0.5162 0.2396; 0.5102 0.7584 0.2249; 0.3274 0.6833 0.4494; 0.5305 0.9224 0.4551; 0.2835 0.5045 0.7102; 0.4978 0.6749 0.7230; 0.3212 0.6727 0.9307; 0.5004 0.9153 0.9183; 0.6725 0.0074 0.2282; 0.8303 0.2264 0.1886; 0.6742 0.1704 0.4465; 0.8367 0.4010 0.4478; 0.6563 0.0196 0.6857; 0.8356 0.2402 0.6894; 0.6806 0.1658 0.9301; 0.8133 0.3925 0.9439; 0.6483 0.5213 0.1885; 0.8370 0.7619 0.2286; 0.6960 0.6408 0.4294; 0.8366 0.9199 0.4611; 0.6968 0.4871 0.6831; 0.8134 0.7231 0.6719; 0.7093 0.6348 0.9313; 0.8574 0.9163 0.9439"}}, "notes_on_the_results": {"doubts": ["The wurtzite phase's softest strain has a modulus of 8 GPa in r²SCAN+rVV10, 24 GPa in r²SCAN, 31 GPa in PBEsol, 39 GPa in LDA and 27 GPa in HSE06, so the constants d that involve it are uncertain.", "The methods disagree widely on the wurtzite phase's d33 with its plane clamped, in pm/V: from 1.11 to 14.56."]}, "run_times": ["one phase's search with PET-MAD, and its r²SCAN+rVV10 relaxations in our DFT code, 2 runs (96 atoms): 1,018 to 1,055 s each on 8 vCPUs (Intel Xeon).", "r²SCAN+rVV10 relaxations and responses to fields and strains, for 1 phase, in our DFT code (96 atoms): 6,953 s on 16 vCPUs (AMD EPYC 9755).", "the phases relaxed again in r²SCAN, in our DFT code, with steps from PET-MAD (96 atoms): 82 s on 8 vCPUs (AMD EPYC).", "r²SCAN relaxations and responses to fields and strains, for 1 phase, in our DFT code (96 atoms): 3,672 s on 16 vCPUs (Intel Xeon).", "the phases relaxed again in PBEsol, in our DFT code, with steps from PET-MAD (96 atoms): 91 s on 8 vCPUs (Intel Xeon).", "PBEsol relaxations and responses to fields and strains, for 1 phase, in our DFT code (96 atoms): 1,755 s on 16 vCPUs (AMD EPYC).", "the phases relaxed again in LDA, in our DFT code, with steps from PET-MAD (96 atoms): 226 s on 8 vCPUs (Intel Xeon).", "LDA relaxations and responses to fields and strains, for 1 phase, in our DFT code (96 atoms): 2,936 s on 16 vCPUs (Intel Xeon).", "HSE06 relaxations and responses to fields and strains, for 1 phase, in our DFT code (96 atoms): 9,606 s on 16 vCPUs (AMD EPYC)."]}